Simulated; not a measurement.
{"formula": "CaGd2Cu2Al7", "space_group": "R-3m", "property": "Mössbauer parameters", "of": {"nucleus": "155Gd"}, "method": {"name": "r²SCAN", "program": "dft", "known_error": "In our tests its isomer shifts missed 17 measured ones by 0.02 mm/s on average, of a range of 0.7."}, "notes": ["The parameters are for atoms at rest. Velocities are for the γ ray of 86.5 keV. The coupling is eQVzz, for the ground level's tabulated quadrupole moment Q of +1270 mb (Stone, IAEA, INDC(NDS)-0833, 2021).", "The isomer shift is against a source in SmPd₃, from the density at the nucleus by a straight line that is fitted to the measured shifts of 17 sites. Thirteen of those sites are in closely related silicides, and none is in an oxide. In our tests on three metals, Vzz was 0.4 to 1.6 times the measured one.", "Spin–orbit coupling is left out, which can move the gradients at and beside Gd. In our tests it moved some heavy elements' by next to nothing, and Bi's in Bi₂Se₃ by over half.", "The gradients are those of the magnetic state, whose order, uneven filling of the orbitals or slight distortion can give a site a gradient or an asymmetry that the structure's symmetry forbids.", "The remaining notes are on the crystal's structure and ground state.", "r²SCAN can choose the wrong magnetic order in a metal."], "values": {"sites": {"Gd": {"isomer_shift_mm_per_s": 0.4, "quadrupole_coupling_mm_per_s": 1.26, "Vzz_1e21_V_per_m2": 2.87, "asymmetry": 0, "Vzz_axis": "along c"}}}, "structure": {"cell": {"a": 5.522, "c": 25.499}, "sites": [["Ca", "3a", 0, 0, 0], ["Gd", "6c", 0, 0, 0.143], ["Cu", "6c", 0, 0, 0.3352], ["Al", "3b", 0, 0, 0.5], ["Al", "18h", 0.1639, 0.8361, 0.2554]], "relaxed_in": "r²SCAN", "starting_structure": "a calculated one from the Open Quantum Materials Database"}, "ground_state": {"method": "r²SCAN", "program": "dft", "energy_above_hull_meV_per_atom": 2, "magnetic_order": "antiferromagnetic"}, "notes_on_the_results": {"notes": ["No hyperfine field is given, since in our tests at Eu and Gd its contact part was 3 to 8 times the whole measured field."]}, "run_times": {"this_property": ["r²SCAN single point with electric field gradients, 2 runs (24 atoms, spin-polarised): 37 s (432 k-points) and 45 s (256 k-points) on 16 vCPUs."]}}